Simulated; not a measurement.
{"formula": "K3Pr2ErTe6", "space_group": "C2/m", "property": "relaxed structure and formation energy", "method": {"name": "r²SCAN+rVV10", "program": "our DFT code"}, "notes": ["A learned potential took the relaxation's first steps, and DFT finished it. No distortion of lower symmetry was looked for, except any that an order of spins or orbitals brings, so the crystal may be unstable against one.", "The values with spin–orbit coupling rest on a further run, with no atom moved. All the others leave it out. In our tests on six compounds, our DFT code and VASP differed by 0.01 eV per atom on average in the coupling's effect on the formation energy.", "The hull is built from a list of measured and predicted phases of these elements, in the same method. Most of those were relaxed by a learned potential and then loosely by DFT, which in a few left the potential's cell as it was.", "A label such as K1 counts that element's sites, in the structure's order.", "The formation energy is relative to bcc K, double hcp Pr, hcp Er (taken without spin, though weak 5d moments would lower that metal by about 20 meV per atom in r²SCAN with 4f frozen) and trigonal Te.", "Our list of phases has no other structure of this formula, so none was compared.", "Pr and Er are calculated as trivalent, with their 4f electrons held in the core, so those moments and levels are left out. Their PAW files are pslibrary's, regenerated with an added f projector that was set by agreement with VASP.", "Holding 4f in the core leaves false steps in formation energy from one lanthanide to the next. The energy above the hull mostly cancels these steps. A frozen 4f shell overstates the lanthanides' contraction. In our r²SCAN tests against measured cells, insulators' volumes were typically 2% too large with Pr or Nd and 1 to 2% too small with Dy to Tm, against 0.5% too large with Y, La or Lu.", "The gap in r²SCAN+rVV10 is typically 20 to 30% too narrow, by our tests.", "With spin–orbit coupling a gap in r²SCAN+rVV10 is usually too narrow, so it needn't be nearer the real one than the gap without.", "Its values with spin–orbit coupling are our DFT code's without it, plus the changes that VASP finds in r²SCAN, since our DFT code can't add it with our PAW files that hold 4f electrons in the core."], "structure": {"cell": {"a": 7.884, "b": 13.657, "c": 8.525, "beta": 107.99}, "sites": [["K", "2a", 0, 0, 0], ["K", "4g", 0, 0.3296, 0], ["Pr", "4h", 0, 0.1661, 0.5], ["Er", "2d", 0, 0.5, 0.5], ["Te", "4i", 0.2508, 0, 0.7172], ["Te", "8j", 0.2329, 0.3389, 0.7159]], "relaxed_in": "r²SCAN+rVV10", "before_relaxation": {"source": "a calculated one from the Alexandria database", "space_group": "C2/m", "cell": {"a": 7.949, "b": 13.77, "c": 8.671, "beta": 107.82}, "sites": [["K", "2a", 0, 0, 0], ["K", "4g", 0, 0.3303, 0], ["Pr", "4h", 0, 0.1662, 0.5], ["Er", "2d", 0, 0.5, 0.5], ["Te", "4i", 0.2489, 0, 0.7134], ["Te", "8j", 0.232, 0.3386, 0.7125]]}}, "values": {"formation_energy_eV_per_atom": -1.658, "energy_above_hull_meV_per_atom": 5, "band_gap_eV": 1.52, "gap_is_direct": false, "least_direct_gap_eV": 2.08, "density_g_per_cm3": 5.07, "volume_Å3_per_atom": 36.38, "magnetic_order_without_4f_moments": "none", "formation_energy_with_spin_orbit_eV_per_atom": -1.644, "band_gap_with_spin_orbit_eV": 1.23, "least_direct_gap_with_spin_orbit_eV": 1.95, "dimensions_of_bonding": 3, "is_polar": false, "nearest_neighbours_Å": {"Er–Te": 3.08, "Pr–Te": 3.2, "K–Te": 3.46}, "neighbours": {"K1": "6 Te (4 at 3.46 and 2 at 3.56 Å) [KTe₆ octahedron, angles 79 to 101°]", "K2": "6 Te (2 at 3.46, 2 at 3.49 and 2 at 3.53 Å) [KTe₆ octahedron, angles 78 to 100°]", "Pr": "6 Te at 3.20 Å [PrTe₆ octahedron, angles 85 to 93°]", "Er": "6 Te (4 at 3.08 and 2 at 3.09 Å) [ErTe₆ octahedron]", "Te1": "1 Er at 3.09 Å, 2 Pr at 3.20 Å and 3 K (2 at 3.49 and 1 at 3.56 Å)", "Te2": "1 Er at 3.08 Å, 2 Pr at 3.20 Å and 3 K (2 at 3.46 and 1 at 3.53 Å)"}, "lowest_mixture_of_other_formulas": [{"formula": "KPrTe2", "space_group": "R-3m", "share_of_atoms": 0.667, "formation_energy_eV_per_atom": -1.675, "structure_is_from": "the Materials Project"}, {"formula": "KErTe2", "space_group": "R-3m", "share_of_atoms": 0.333, "formation_energy_eV_per_atom": -1.638, "structure_is_from": "the Materials Project"}], "energy_above_that_mixture_meV_per_atom": 5}, "notes_on_the_results": {"notes": ["Through its 6 Te, Pr shares edges with 3 Pr and 3 Er. Through its 6 Te, Er shares edges with 6 Pr. That count leaves out K.", "No moments survive from a start with parallel spins.", "The band gap is indirect, from Γ to the zone-boundary point k = (0, 1, 0). The least direct gap lies at a point near k = (0, 0.84, 0). Here k is in the reciprocal axes of the conventional cell.", "In VASP's r²SCAN, the gap with spin–orbit coupling is 1.27 eV, against 1.56 eV without it. Its band edges weren't searched for again with spin–orbit coupling, so its gap with that may be too wide."], "on_the_method": {"known_error": "On compounds with a large volume per atom in our tests, it missed measured formation enthalpies by 0.06 eV per atom and volumes by 1.7% on average. Its competing phases and elements may have used any of our builds. Put on one zero, their energies agreed within 0.13 meV per atom in nine of ten, but about one magnetic run in fifty ended in another state."}}, "run_times": {"relaxation_and_ground_state": ["The learned potential PET-OMat, first guess at the structure, which DFT may not use (12 atoms): 5 s on 4 vCPUs (AMD EPYC).", "Our DFT code, r²SCAN+rVV10 single point (12 atoms, 3×3×3 k-mesh, spin-polarised): 39 s on 4 vCPUs (Intel Xeon).", "Our DFT code, r²SCAN+rVV10 relaxation, 2 runs (12 atoms): 17 s (100 k-points, 2 steps) and 18 s (3×3×3 k-mesh, 6 steps) on 16 vCPUs (Intel Xeon).", "Our DFT code, r²SCAN+rVV10 single point with band energies, 2 runs (12 atoms, 3×3×3 k-mesh): 8 s (bands at 81 k-points) and 11 s (bands at 52 k-points) on 16 vCPUs.", "Our DFT code, r²SCAN+rVV10 single point with band energies (12 atoms, 3×3×3 k-mesh, bands at 16 k-points): 22 s on 4 vCPUs (Intel Xeon)."]}}